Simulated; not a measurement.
{"formula": "SrSeO3", "space_group": "P2_1/m", "property": "infrared spectrum", "method": {"name": "r²SCAN, from the harmonic vibrations at Γ and the Born charges", "program": "dft", "known_error": "In our tests of r²SCAN on 200 measured infrared and Raman lines of 41 crystals, half of the frequencies were within 1.6% and nine in ten within 7%, soft ones worst, but no intensity was compared with a measurement."}, "notes": ["By symmetry, the optical modes are 9Ag + 6Bg, seen in Raman spectra alone; and 5Au + 7Bu, seen in infrared spectra alone.", "The lines are at their harmonic, transverse frequencies. Stability away from Γ wasn't calculated. Intensities are areas, averaged over directions and for a mole of the formula as it's written. A relative one has the largest as 100, and is null where symmetry forbids the line. Brackets give the direction of the field that is absorbed. Only the main shares of the kinetic energy are given. A line with no motion named may still stretch bonds.", "The remaining notes are on the crystal's structure and ground state.", "The gap in r²SCAN is typically 20 to 30% too narrow, by our tests."], "caution": "Some of these results are doubtful; see the notes after them.", "structure": {"cell": {"a": 4.469, "b": 5.476, "c": 6.55, "beta": 107.23}, "sites": [["Sr", "2e", 0.1563, 0.25, 0.2997], ["Se", "2e", 0.4326, 0.25, 0.8422], ["O", "2e", 0.8275, 0.25, 0.8899], ["O", "4f", 0.3222, 0.0103, 0.6708]], "relaxed_in": "r²SCAN", "starting_structure": "a measured one from the Crystallography Open Database"}, "values": {"infrared_active_lines": 12, "strongest_line_cm-1": 724, "its_intensity_km_per_mol": 668, "total_intensity_km_per_mol": 2263, "highest_polar_longitudinal_frequency_cm-1": 823, "lines": [{"frequency_cm-1": 66, "symmetry": "Au (∥ b)", "relative_intensity": 12, "raman_active": false, "kinetic_energy": "O 57%, Sr 32%"}, {"frequency_cm-1": 85, "symmetry": "Bg", "relative_intensity": null, "raman_active": true, "kinetic_energy": "Sr 57%, Se 33%"}, {"frequency_cm-1": 87, "symmetry": "Ag", "relative_intensity": null, "raman_active": true, "kinetic_energy": "Se 47%, Sr 34%, O 19%", "motion": "shifts SeO₃ groups"}, {"frequency_cm-1": 110, "symmetry": "Bg", "relative_intensity": null, "raman_active": true, "kinetic_energy": "Se 36%, O 34%, Sr 30%"}, {"frequency_cm-1": 113, "symmetry": "Ag", "relative_intensity": null, "raman_active": true, "kinetic_energy": "Sr 62%, Se 27%"}, {"frequency_cm-1": 126, "symmetry": "Ag", "relative_intensity": null, "raman_active": true, "kinetic_energy": "Sr 65%, Se 24%"}, {"frequency_cm-1": 136, "symmetry": "Bu (⊥ b)", "relative_intensity": 14, "raman_active": false, "kinetic_energy": "Sr 56%, Se 29%, O 16%"}, {"frequency_cm-1": 156, "symmetry": "Bu (⊥ b)", "relative_intensity": 20, "raman_active": false, "kinetic_energy": "Sr 59%, Se 26%"}, {"frequency_cm-1": 158, "symmetry": "Au (∥ b)", "relative_intensity": 2, "raman_active": false, "kinetic_energy": "O 58%, Sr 22%, Se 20%", "motion": "turns SeO₃ groups"}, {"frequency_cm-1": 160, "symmetry": "Ag", "relative_intensity": null, "raman_active": true, "kinetic_energy": "Se 43%, Sr 36%, O 21%", "motion": "shifts SeO₃ groups"}, {"frequency_cm-1": 176, "symmetry": "Bg", "relative_intensity": null, "raman_active": true, "kinetic_energy": "O 91%", "motion": "turns SeO₃ groups"}, {"frequency_cm-1": 189, "symmetry": "Au (∥ b)", "relative_intensity": 12, "raman_active": false, "kinetic_energy": "O 93%", "motion": "turns SeO₃ groups"}, {"frequency_cm-1": 215, "symmetry": "Bg", "relative_intensity": null, "raman_active": true, "kinetic_energy": "O 92%", "motion": "turns SeO₃ groups"}, {"frequency_cm-1": 216, "symmetry": "Ag", "relative_intensity": null, "raman_active": true, "kinetic_energy": "O 94%", "motion": "turns SeO₃ groups"}, {"frequency_cm-1": 229, "symmetry": "Bu (⊥ b)", "relative_intensity": 9, "raman_active": false, "kinetic_energy": "O 91%", "motion": "turns SeO₃ groups"}, {"frequency_cm-1": 359, "symmetry": "Au (∥ b)", "relative_intensity": 7, "raman_active": false, "kinetic_energy": "O 89%", "motion": "bends SeO₃ groups"}, {"frequency_cm-1": 372, "symmetry": "Bg", "relative_intensity": null, "raman_active": true, "kinetic_energy": "O 92%", "motion": "bends SeO₃ groups"}, {"frequency_cm-1": 392, "symmetry": "Ag", "relative_intensity": null, "raman_active": true, "kinetic_energy": "O 92%", "motion": "bends SeO₃ groups"}, {"frequency_cm-1": 401, "symmetry": "Bu (⊥ b)", "relative_intensity": 19, "raman_active": false, "kinetic_energy": "O 90%", "motion": "bends SeO₃ groups"}, {"frequency_cm-1": 438, "symmetry": "Bu (⊥ b)", "relative_intensity": 33, "raman_active": false, "kinetic_energy": "O 73%, Se 27%", "motion": "bends SeO₃ groups"}, {"frequency_cm-1": 458, "symmetry": "Ag", "relative_intensity": null, "raman_active": true, "kinetic_energy": "O 82%, Se 18%", "motion": "bends SeO₃ groups"}, {"frequency_cm-1": 705, "symmetry": "Au (∥ b)", "relative_intensity": 92, "raman_active": false, "kinetic_energy": "O 80%, Se 20%", "motion": "stretches Se–O antisymmetrically"}, {"frequency_cm-1": 724, "symmetry": "Bu (⊥ b)", "relative_intensity": 100, "raman_active": false, "kinetic_energy": "O 82%, Se 18%", "motion": "stretches Se–O antisymmetrically"}, {"frequency_cm-1": 738, "symmetry": "Bg", "relative_intensity": null, "raman_active": true, "kinetic_energy": "O 80%, Se 20%", "motion": "stretches Se–O antisymmetrically"}, {"frequency_cm-1": 743, "symmetry": "Ag", "relative_intensity": null, "raman_active": true, "kinetic_energy": "O 82%, Se 17%", "motion": "stretches Se–O antisymmetrically"}, {"frequency_cm-1": 796, "symmetry": "Bu (⊥ b)", "relative_intensity": 18, "raman_active": false, "kinetic_energy": "O 89%", "motion": "stretches Se–O symmetrically"}, {"frequency_cm-1": 808, "symmetry": "Ag", "relative_intensity": null, "raman_active": true, "kinetic_energy": "O 88%", "motion": "stretches Se–O symmetrically"}]}, "ground_state": {"method": "r²SCAN", "program": "dft", "energy_above_hull_meV_per_atom": 0, "magnetic_order": "none"}, "notes_on_the_results": {"notes": ["The second strongest line, at 705 cm⁻¹, is 92% as strong as the strongest, so a small error could make them change places.", "The Born charges, as means over directions and each element's atoms, are 2.57 for Sr, 2.47 for Se and −1.68 for O."]}, "run_times": {"this_property": ["r²SCAN DFPT Γ-point phonons, permittivity and Born charges with their ground state (10 atoms, 60 k-points, 60-point k-mesh for the density and further k-points of its own for the field's response): 18 s on 16 vCPUs (AMD EPYC)."]}}